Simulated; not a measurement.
{"formula": "CeO2", "space_group": "Fm-3m", "property": "point defect", "of": {"defect": "Fe on Ce's site"}, "method": {"name": "HSE06 supercell at one k-point, with the atoms relaxed from where r²SCAN left them after a search in PBEsol, and corrected for its size, with r²SCAN's changes of energy in a larger supercell of 117 atoms", "program": "VASP 6.6.1, with our DFT code for the band gap and the permittivities, and pydefect 0.10.1 for the correction", "known_error": "Twelve levels of V to Ni in five semiconductors, none an oxide or halide, lay 0.2 eV too near the valence band on average and up to 0.75; those tests had no larger supercell and no relaxation in the hybrid."}, "notes": ["VASP then relaxed the perfect cell and eight of the defect's structures in HSE06, on the same lattice. The perfect cell's atoms hardly moved. The valence-band top is the perfect cell's highest level, moved by r²SCAN's step from its k-point to the true top, and the gap of 3.5 eV is HSE06's by our DFT code.", "The remaining notes are on the crystal's structure and ground state.", "The gap in r²SCAN is typically 20 to 30% too narrow, by our tests."], "caution": "Some of these results are doubtful; see the notes after them.", "structure": {"cell": {"a": 5.438}, "sites": [["Ce", "4a", 0, 0, 0], ["O", "8c", 0.25, 0.25, 0.25]], "relaxed_in": "r²SCAN", "starting_structure": "a measured one from the Crystallography Open Database"}, "values": {"stable_charges": null, "transition_levels": null}, "ground_state": {"method": "r²SCAN", "program": "our DFT code", "energy_above_hull_meV_per_atom": 0, "magnetic_order": "none"}, "notes_on_the_results": {"notes": ["Charges from +4 to −4 were calculated, in a supercell of 60 atoms whose images lie 10.2 Å apart. There, at one mean-value k-point, away from Γ, VASP relaxed 44 defect structures with PBEsol, and then, with r²SCAN, the best at each charge that the defect held. A relaxation stops, often at its first step in the second functional, once it is predicted to gain under 4 meV more in the first or 8 meV in the second, and that gain is counted. One that runs out of steps may have up to 50 meV left. The size correction (after Kumagai and Oba) uses a static permittivity of 29.", "With r²SCAN, VASP also relaxed the states that are stable or nearly so in a larger supercell, of 117 atoms whose images lie 12.8 Å apart, and corrected them likewise. That changed their energies by +0.33 eV at +4, +0.19 eV at +3, +0.19 eV at +2, +0.06 eV at +1, +0.05 eV at 0, +0.03 eV at −1 and +0.07 eV at −2. HSE06 wasn't run in that cell, and its energies at those charges are given the same changes. A still larger cell might move a level by up to as much again, either way.", "Its levels in HSE06 aren't settled, since not every run finished soundly.", "Counting from the valence-band top, the study from r²SCAN's energies, in the same gap, has (+4/+3) at 0.58 eV; (+3/+1) at 1.12 eV; (+1/0) at 1.16 eV; (0/−1) at 1.42 eV; (−1/−2) at 2.69 eV.", "These further numbers aren't settled. By HSE06's own states, at +3, +1, 0, −1 and −2, (+3/−1) lies 1.12 eV above the valence-band top, and (−1/−2) lies 0.85 eV below the conduction-band bottom.", "Places off the site weren't searched at a charge of −2, and so small an ion may lie lower at one."]}, "run_times": {"this_property": ["Our DFT code, r²SCAN single point (3 atoms, 6×6×6 k-mesh): 2 s on 4 vCPUs (AMD EPYC).", "Our DFT code, HSE06 single point with band energies (3 atoms, 6×6×6 k-mesh, bands at 4 k-points): 15 s on 16 vCPUs (AMD EPYC).", "Our DFT code, r²SCAN single point with band energies (3 atoms, 432 k-points, bands at 4 k-points): 3 s on 4 vCPUs (AMD EPYC).", "Our DFT code, r²SCAN DFPT Γ-point phonons, permittivity and Born charges with their ground state (3 atoms, 7×7×7 k-mesh, 8×8×8 k-mesh for the field's response in a reduced basis, 12×12×12 k-mesh for the sum of the electric susceptibility): 41 s on 4 vCPUs (AMD EPYC).", "pydefect, finite-size charge corrections, 60 runs: 1 to 3 s each on 4 vCPUs, summing to 2.3 min.", "Its runs, timed or not, include those on the perfect crystal, and the semilocal search for the defect's structures."]}}